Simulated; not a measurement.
{"formula": "Al2Se3", "space_group": "Cc", "property": "point defect", "of": {"defect": "interstitial H"}, "method": {"name": "HSE06 supercell at one k-point, with the atoms held where r²SCAN+rVV10 left them after a search in PBEsol, and corrected for its size", "program": "VASP 6.6.1, with our DFT code for the band gap and the permittivities, and pydefect 0.10.1 for the correction", "known_error": "Hydrogen's levels were 0.09 eV from measured ones on average in eight semiconductors."}, "notes": ["Charges from +1 to −1 were calculated, in a supercell of 50 atoms whose images lie 10.8 Å apart. There, at one mean-value k-point, away from Γ, VASP relaxed twelve defect structures with PBEsol, and then, with r²SCAN+rVV10, the best at each charge that the defect held. A relaxation stops, often at its first step in the second functional, once it is predicted to gain under 4 meV more in the first or 8 meV in the second, and that gain is counted. One that runs out of steps may have up to 50 meV left. The size correction (after Kumagai and Oba) uses a static permittivity of 7.6 to 8.9 by axis.", "Only its likeliest places were calculated, so a lower one may have been missed. Only the nearest neighbours are listed, so longer bonds may be left out.", "The remaining notes are on the crystal's structure and ground state.", "A crystal with this formula and space group has been made, but this one began from another, predicted structure, and needn't have the same arrangement of atoms.", "The gap in r²SCAN+rVV10 is typically 20 to 30% too narrow, by our tests."], "caution": "Some of these results are doubtful; see the notes after them.", "structure": {"cell": {"a": 6.68, "b": 11.725, "c": 6.656, "beta": 108.64}, "sites": [["Al", "4a", 0, 0.0847, 0], ["Al", "4a", 0.0314, 0.2525, 0.5026], ["Se", "4a", 0.1352, 0.4152, 0.3644], ["Se", "4a", 0.1457, 0.2542, 0.8877], ["Se", "4a", 0.1586, 0.0792, 0.3837]], "relaxed_in": "r²SCAN+rVV10", "starting_structure": "a calculated one from the Alexandria database"}, "values": {"host_band_gap_eV": 2.97, "stable_charges": [1, -1], "transition_levels": [{"charges": "+1/-1", "above_valence_band_eV": 1.56, "below_conduction_band_eV": 1.41}]}, "ground_state": {"method": "r²SCAN+rVV10", "program": "our DFT code", "energy_above_hull_meV_per_atom": 5, "magnetic_order": "none"}, "notes_on_the_results": {"notes": ["VASP then ran HSE06 on three of the defect's structures and on the perfect cell, with the atoms held. Those are the states that were stable in r²SCAN or might become so, and the hybrid hasn't tested any other charge. The valence-band top is the perfect cell's highest level, moved by r²SCAN's step from its k-point to the true top, and the gap of 3.0 eV is HSE06's by our DFT code.", "As the Fermi level rises through the gap, the defect's charge goes from +1 to −1. (+1/−1) lies 1.56 eV above the valence-band top and 1.41 eV below the conduction-band bottom. It takes more than one electron at once (negative U), and there the charge 0 lies 1.10 eV higher.", "Counting from the valence-band top, the study from r²SCAN+rVV10's energies, in the same gap, has (+1/−1) at 1.51 eV.", "At a charge of +1, it has 1 Se at 1.54 Å. At a charge of −1, it has 3 Al at 1.92 to 1.96 Å.", "HSE06 often makes so wide a gap too narrow, by a few tenths of an eV or, in the widest, by over 2 eV, so levels may lie further from one edge or both than is given, and one just inside the true gap may be missed.", "The remaining notes are on the crystal's structure and ground state.", "The crystal lies 5 meV per atom above another structure of this formula, one built by analogy with a form of GaCrSe₃, in space group Pnma."]}, "run_times": {"this_property": ["Our DFT code, r²SCAN single point, 2 runs (10 atoms): 12 s (36 k-points) and 28 s (180 k-points) on 4 vCPUs (AMD EPYC).", "Our DFT code, r²SCAN single point with band energies (10 atoms, 36 k-points, bands at 97 k-points): 10 s on 16 vCPUs (AMD EPYC).", "Our DFT code, r²SCAN single point with band energies, 2 runs (10 atoms): 12 s (36 k-points, bands at 11 k-points) and 21 s (80 k-points, bands at 4 k-points) on 4 vCPUs.", "Our DFT code, HSE06 single point (10 atoms, 36 k-points): 47 s on 16 vCPUs (Intel Xeon).", "Our DFT code, r²SCAN DFPT Γ-point phonons, permittivity and Born charges with their ground state (10 atoms, 4×4×4 k-mesh, further k-points of its own for the field's response): 72 s on 16 vCPUs (Intel Xeon).", "pydefect, finite-size charge corrections, 23 runs: 2 to 3 s each on 4 vCPUs (AMD EPYC), summing to 57 s.", "Its runs, timed or not, include those on the perfect crystal, and the semilocal search for the defect's structures."]}}